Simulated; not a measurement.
{"formula": "Ba2GdNpO6", "space_group": "Fm-3m", "property": "effective masses", "method": {"name": "r²SCAN without spin–orbit coupling or phonons, as the bare bands' conductivity masses, averaged over each edge's carriers at 300 K", "program": "The DFT code and BoltzTraP2 26.3.1"}, "notes": ["The distance to the next band is the least at one k-point, among the states within 0.1 eV of the edge.", "The masses are averaged over magnetic domains.", "The moments are held in their order, which a real crystal may have lost at 300 K. Another order, even of nearly the same energy, can halve or double a heavy mass.", "In reality an actinide's 5f bands are much changed by spin–orbit coupling and by correlation, which are left out, so the figures for any edge that is made of them are only a rough guide.", "The remaining notes are on the crystal's structure and ground state.", "A partly filled 5f shell has several states in r²SCAN, and a calculation can end in one that is up to 0.1 eV per atom above the lowest, with another gap and another ranking of the magnetic orders.", "The ground state's moments on neptunium are the spins alone, without the orbital moments that spin–orbit coupling brings. The real moments on neptunium, and their order, may be quite different, or they may vanish.", "r²SCAN puts the filled 5f levels of neptunium too high and the empty ones too low, so the real gap may be much wider than r²SCAN's, as it was by 1.5 to 2 eV in our tests of three dioxides.", "r²SCAN can choose the wrong magnetic order, or give one to a crystal that really has none."], "caution": "Some of these results are doubtful; see the notes after them.", "structure": {"cell": {"a": 8.78}, "sites": [["Ba", "8c", 0.25, 0.25, 0.25], ["Gd", "4a", 0, 0, 0], ["Np", "4b", 0.5, 0.5, 0.5], ["O", "24e", 0.2573, 0, 0]], "relaxed_in": "r²SCAN", "starting_structure": "a guess, made by putting other elements into another crystal's structure, and relaxing or resizing it with learned potentials"}, "values": {"electron_mass_mₑ": 24, "electron_density_of_states_mass_mₑ": 24, "effective_density_of_conduction_states_at_300_K_per_cm3": 3e+21, "distance_to_the_next_conduction_band_of_its_spin_eV": 0.0, "hole_mass_mₑ": 5.4, "hole_density_of_states_mass_mₑ": 5.2, "effective_density_of_valence_states_at_300_K_per_cm3": 3e+20, "distance_to_the_next_valence_band_of_its_spin_eV": 0.63}, "ground_state": {"method": "r²SCAN", "program": "dft", "energy_above_hull_meV_per_atom": 0, "magnetic_order": "antiferromagnetic"}, "notes_on_the_results": {"notes": ["Two bands of one spin meet at the conduction bottom, to within 5 meV.", "The gap of these bands, 1.06 eV, is well under HSE06's, 3.05, so their edges may be other states than the real ones, or have other shapes.", "The magnetic cell is twice as large as the crystal's primitive cell. That folds the bands, so the next band can be the same one, brought from another wavevector.", "The remaining notes are on the crystal's structure and ground state.", "In its magnetic order, a distortion strains the crystal by up to 0.3% and shifts atoms by up to 0.04 Å, which is averaged out in the structure that is given."], "on_the_method": {"known_error": "We have no test on magnets or on bands as narrow as its electrons' and holes', whose masses depend strongly on the functional, and whose real carriers often hop as small polarons."}}, "run_times": {"this_property": ["r²SCAN single point with band energies, 6 runs (20 atoms, 32 k-points, spin-polarised): from 17 s (bands at 28 k-points) to 4.7 min (bands at 320 k-points) on 16 vCPUs, summing to 10 min.", "r²SCAN single point with band energies (20 atoms, 32 k-points, bands at 1 k-point, spin-polarised): 41 s on 4 vCPUs (AMD EPYC).", "BoltzTraP2, band interpolation and Boltzmann transport (20 atoms, 14 bands, 86 irreducible k-points): 4 s on 4 vCPUs (AMD EPYC).", "Together these used 2.8 vCPU-hours."]}}